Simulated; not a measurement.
{"series": "The ions of LaEt₃₋ₙClₙ, in the gas", "what_changes": "the number of Et ligands that Cl replaces, n", "about": "These values are gathered from the members' own records, and the series may have further members that aren't given here. A pair of members is compared in the methods that have both. The methods disagree on it if two put it in opposite orders, each by more than any stated margin, and it's otherwise too close to tell if one is within that margin. Signs are counted likewise. A percentage is null where the mean size is within the margin. Agreement between methods doesn't show that they're right.", "quantities": [{"quantity": "the vertical ionisation energy, in eV", "methods_and_checks": ["Single points in PySCF, in a triple-zeta basis with diffuse functions (quadruple zeta for CCSD(T)), on ωB97X-D3(BJ) structures, with a shared spin–orbit shift and, unless the value is vertical, zero-point energy. A member may never have been made. The check that follows covers only the members that are marked as within it. On 24 measured vertical ionisation energies of transition metals' compounds (d⁰ and d¹⁰ halides and oxides, metallocenes and two carbonyls), ωB97M-V is off by a mean of 0.22 eV (2.3%), which passes the limit of 5% that was set beforehand, as do its trends."], "members": [{"member": "LaEt3", "note": "LaEt3 has 3 further La–C contacts at a bonding distance (2.90 Å) and 3 further La–H contacts at a bonding distance (2.45 Å).", "ωB97M-V": 7.49, "PBE0-D3(BJ)": 7.16, "r²SCAN-D4": 6.94, "B2GP-PLYP-D3(BJ)": 7.38, "CCSD(T)": 7.45}, {"member": "LaEtCl2", "note": "LaEtCl2 has 1 further La–C contact at a bonding distance (2.87 Å) and 1 further La–H contact at a bonding distance (2.43 Å).", "ωB97M-V": 8.63, "PBE0-D3(BJ)": 8.49, "r²SCAN-D4": 8.35, "B2GP-PLYP-D3(BJ)": 8.55, "CCSD(T)": 8.63}, {"member": "LaCl3", "note": "It's within the check.", "ωB97M-V": 11.3, "PBE0-D3(BJ)": 10.7, "r²SCAN-D4": 10.38, "B2GP-PLYP-D3(BJ)": 11.04, "CCSD(T)": 11.32}], "agreement": {"margin": 0.05, "all methods": {"on_each_member's_sign": {"agree": 3, "disagree": 0}, "on_each_pair's_order": {"agree": 3, "disagree": 0}}, "PBE0-D3(BJ) against ωB97M-V": {"on_each_member's_sign": {"agree": 3, "disagree": 0}, "on_each_pair's_order": {"agree": 3, "disagree": 0}, "mean_difference": -0.357, "mean_absolute_difference_as_percent_of_the_mean_size": 3.9, "mean_absolute_difference_in_changes_between_members_as_percent_of_their_mean_size": 12.1}, "r²SCAN-D4 against ωB97M-V": {"on_each_member's_sign": {"agree": 3, "disagree": 0}, "on_each_pair's_order": {"agree": 3, "disagree": 0}, "mean_difference": -0.583, "mean_absolute_difference_as_percent_of_the_mean_size": 6.4, "mean_absolute_difference_in_changes_between_members_as_percent_of_their_mean_size": 16.8}, "B2GP-PLYP-D3(BJ) against ωB97M-V": {"on_each_member's_sign": {"agree": 3, "disagree": 0}, "on_each_pair's_order": {"agree": 3, "disagree": 0}, "mean_difference": -0.15, "mean_absolute_difference_as_percent_of_the_mean_size": 1.6, "mean_absolute_difference_in_changes_between_members_as_percent_of_their_mean_size": 4.7}, "CCSD(T) against ωB97M-V": {"on_each_member's_sign": {"agree": 3, "disagree": 0}, "on_each_pair's_order": {"agree": 3, "disagree": 0}, "mean_difference": -0.00667, "mean_absolute_difference_as_percent_of_the_mean_size": 0.2, "mean_absolute_difference_in_changes_between_members_as_percent_of_their_mean_size": 1.6}}}, {"quantity": "the adiabatic ionisation energy, in eV", "methods_and_checks": ["Single points in PySCF, in a triple-zeta basis with diffuse functions (quadruple zeta for CCSD(T)), on ωB97X-D3(BJ) structures, with a shared spin–orbit shift and, unless the value is vertical, zero-point energy. A member may never have been made. Each ion has the lowest form that any start reached. Other isomers weren't searched for, and may lie lower. The check that follows covers only the members that are marked as within it. On 23 measured adiabatic ionisation energies of transition metals' compounds (small oxides, carbonyls, Cp compounds and three monofluorides), ωB97M-V is off by a mean of 0.22 eV (2.9%), which passes the limit of 5% that was set beforehand, as do its trends."], "members": [{"member": "LaEt3", "note": "LaEt3 has 3 further La–C contacts at a bonding distance (2.90 Å) and 3 further La–H contacts at a bonding distance (2.45 Å).", "ωB97M-V": 6.61, "PBE0-D3(BJ)": 6.49, "r²SCAN-D4": 6.4, "B2GP-PLYP-D3(BJ)": 6.52, "CCSD(T)": 6.61}, {"member": "LaEtCl2", "note": "LaEtCl2 has 1 further La–C contact at a bonding distance (2.87 Å) and 1 further La–H contact at a bonding distance (2.43 Å).", "ωB97M-V": 7.61, "PBE0-D3(BJ)": 7.52, "r²SCAN-D4": 7.38, "B2GP-PLYP-D3(BJ)": 7.56, "CCSD(T)": 7.64}, {"member": "LaCl3", "ωB97M-V": 10.12, "PBE0-D3(BJ)": 9.94, "r²SCAN-D4": 9.87, "B2GP-PLYP-D3(BJ)": 10.11, "CCSD(T)": 10.2}], "agreement": {"margin": 0.05, "all methods": {"on_each_member's_sign": {"agree": 3, "disagree": 0}, "on_each_pair's_order": {"agree": 3, "disagree": 0}}, "PBE0-D3(BJ) against ωB97M-V": {"on_each_member's_sign": {"agree": 3, "disagree": 0}, "on_each_pair's_order": {"agree": 3, "disagree": 0}, "mean_difference": -0.13, "mean_absolute_difference_as_percent_of_the_mean_size": 1.6, "mean_absolute_difference_in_changes_between_members_as_percent_of_their_mean_size": 2.6}, "r²SCAN-D4 against ωB97M-V": {"on_each_member's_sign": {"agree": 3, "disagree": 0}, "on_each_pair's_order": {"agree": 3, "disagree": 0}, "mean_difference": -0.23, "mean_absolute_difference_as_percent_of_the_mean_size": 2.8, "mean_absolute_difference_in_changes_between_members_as_percent_of_their_mean_size": 1.1}, "B2GP-PLYP-D3(BJ) against ωB97M-V": {"on_each_member's_sign": {"agree": 3, "disagree": 0}, "on_each_pair's_order": {"agree": 3, "disagree": 0}, "mean_difference": -0.05, "mean_absolute_difference_as_percent_of_the_mean_size": 0.6, "mean_absolute_difference_in_changes_between_members_as_percent_of_their_mean_size": 2.3}, "CCSD(T) against ωB97M-V": {"on_each_member's_sign": {"agree": 3, "disagree": 0}, "on_each_pair's_order": {"agree": 3, "disagree": 0}, "mean_difference": 0.0367, "mean_absolute_difference_as_percent_of_the_mean_size": 0.5, "mean_absolute_difference_in_changes_between_members_as_percent_of_their_mean_size": 2.3}}}, {"quantity": "the adiabatic electron affinity, in eV", "methods_and_checks": ["Single points in PySCF, in a triple-zeta basis with diffuse functions (quadruple zeta for CCSD(T)), on ωB97X-D3(BJ) structures, with a shared spin–orbit shift and, unless the value is vertical, zero-point energy. A member may never have been made. Each ion has the lowest form that any start reached. Other isomers weren't searched for, and may lie lower. The check that follows covers only the members that are marked as within it. On 36 measured adiabatic electron affinities of transition metals' compounds (mostly oxides and carbonyls, with only two halides), ωB97M-V is off by a mean of 0.20 eV (9.8%), which passes the limit of 12% that was set beforehand, as do its trends."], "members": [{"member": "LaEt3", "note": "LaEt3 has 3 further La–C contacts at a bonding distance (2.90 Å) and 3 further La–H contacts at a bonding distance (2.45 Å).", "ωB97M-V": 0.08, "PBE0-D3(BJ)": 0.18, "r²SCAN-D4": 0.19, "B2GP-PLYP-D3(BJ)": 0.18, "CCSD(T)": 0.27}, {"member": "LaEtCl2", "note": "LaEtCl2 has 1 further La–C contact at a bonding distance (2.87 Å) and 1 further La–H contact at a bonding distance (2.43 Å).", "ωB97M-V": 0.88, "PBE0-D3(BJ)": 0.98, "r²SCAN-D4": 1.02, "B2GP-PLYP-D3(BJ)": 1.0, "CCSD(T)": 1.05}, {"member": "LaCl3", "ωB97M-V": 1.35, "PBE0-D3(BJ)": 1.46, "r²SCAN-D4": 1.49, "B2GP-PLYP-D3(BJ)": 1.47, "CCSD(T)": 1.49}], "agreement": {"margin": 0.05, "all methods": {"on_each_member's_sign": {"agree": 3, "disagree": 0}, "on_each_pair's_order": {"agree": 3, "disagree": 0}}, "PBE0-D3(BJ) against ωB97M-V": {"on_each_member's_sign": {"agree": 3, "disagree": 0}, "on_each_pair's_order": {"agree": 3, "disagree": 0}, "mean_difference": 0.103, "mean_absolute_difference_as_percent_of_the_mean_size": 13.4, "mean_absolute_difference_in_changes_between_members_as_percent_of_their_mean_size": 0.8}, "r²SCAN-D4 against ωB97M-V": {"on_each_member's_sign": {"agree": 3, "disagree": 0}, "on_each_pair's_order": {"agree": 3, "disagree": 0}, "mean_difference": 0.13, "mean_absolute_difference_as_percent_of_the_mean_size": 16.9, "mean_absolute_difference_in_changes_between_members_as_percent_of_their_mean_size": 2.4}, "B2GP-PLYP-D3(BJ) against ωB97M-V": {"on_each_member's_sign": {"agree": 3, "disagree": 0}, "on_each_pair's_order": {"agree": 3, "disagree": 0}, "mean_difference": 0.113, "mean_absolute_difference_as_percent_of_the_mean_size": 14.7, "mean_absolute_difference_in_changes_between_members_as_percent_of_their_mean_size": 1.6}, "CCSD(T) against ωB97M-V": {"on_each_member's_sign": {"agree": 3, "disagree": 0}, "on_each_pair's_order": {"agree": 3, "disagree": 0}, "mean_difference": 0.167, "mean_absolute_difference_as_percent_of_the_mean_size": 21.6, "mean_absolute_difference_in_changes_between_members_as_percent_of_their_mean_size": 3.9}}}, {"quantity": "the peak of the total cross section for ionisation by electrons, in Å²", "methods_and_checks": ["The binary-encounter-Bethe (BEB) model, on PySCF's Hartree–Fock orbitals with its threshold moved to DFT's ionisation energy, or on G₀W₀'s levels from ωB97X-D3(BJ). Both have core potentials beyond Ne. On 1 measured peak cross section of a transition metal's compound, BEB on Hartree–Fock's levels is off by 0.30 Å² (2.0%), but that is too few to judge."], "members": [{"member": "LaEt3", "note": "LaEt3 has 3 further La–C contacts at a bonding distance (2.90 Å) and 3 further La–H contacts at a bonding distance (2.45 Å).", "BEB on Hartree–Fock's levels": 24.0, "BEB on G₀W₀'s levels": 26.7}, {"member": "LaEtCl2", "note": "LaEtCl2 has 1 further La–C contact at a bonding distance (2.87 Å) and 1 further La–H contact at a bonding distance (2.43 Å).", "BEB on Hartree–Fock's levels": 17.1, "BEB on G₀W₀'s levels": 19.2}, {"member": "LaCl3", "BEB on Hartree–Fock's levels": 14.4, "BEB on G₀W₀'s levels": 15.9}], "agreement": {"BEB on G₀W₀'s levels against BEB on Hartree–Fock's levels": {"on_each_member's_sign": {"agree": 3, "disagree": 0}, "on_each_pair's_order": {"agree": 3, "disagree": 0}, "mean_difference": 2.1, "mean_absolute_difference_as_percent_of_the_mean_size": 11.4, "mean_absolute_difference_in_changes_between_members_as_percent_of_their_mean_size": 12.5}}}, {"quantity": "the mean static electronic polarisability, in Å³", "methods_and_checks": ["ωB97M-V without its VV10 term, in PySCF, with all electrons in x2c-TZVPPall and diffuse functions. The polarisability is the electronic part alone, from the dipole in small static fields. The check that follows covers only the members that are marked as within it. On 16 measured polarisabilities (of hydrides, halides, three metallocenes and OsO4), ωB97M-V is off by a mean of 0.31 Å³ (3.6%), which passes the limit of 6% that was set beforehand, as do its trends."], "members": [{"member": "LaEt3", "note": "LaEt3 has 3 further La–C contacts at a bonding distance (2.90 Å) and 3 further La–H contacts at a bonding distance (2.45 Å).", "ωB97M-V": 19.7}, {"member": "LaEtCl2", "note": "LaEtCl2 has 1 further La–C contact at a bonding distance (2.87 Å) and 1 further La–H contact at a bonding distance (2.43 Å).", "ωB97M-V": 15.0}, {"member": "LaCl3", "ωB97M-V": 12.9}]}]}